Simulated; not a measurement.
{"formula": "Sr2Ru2Ge2C", "space_group": "C2/m", "property": "band gap", "method": {"name": "HSE06, without phonons or spin–orbit coupling", "program": "dft", "known_error": "In our tests HSE06 closed several narrow gaps, of up to 0.3 eV, and an optical one of 0.75 eV. A zero can also be false where the real crystal has a lower symmetry."}, "values": {"band_gap_eV": 0.0}, "structure": {"cell": {"a": 11.395, "b": 4.23, "c": 7.451, "beta": 127.21}, "sites": [["Sr", "4i", 0.4392, 0, 0.6948], ["Ru", "4i", 0.189, 0, 0.0796], ["Ge", "4i", 0.1831, 0, 0.7434], ["C", "2a", 0, 0, 0]], "relaxed_in": "r²SCAN", "starting_structure": "a calculated one from the Alexandria database"}, "ground_state": {"method": "r²SCAN", "program": "dft", "energy_above_hull_meV_per_atom": 0, "band_gap_eV": 0.0, "magnetic_order": "none"}, "run_times": {"this_property": ["HSE06 single point with band energies (7 atoms, 108 k-points, bands at 11 k-points): 2.4 min on 16 vCPUs (AMD EPYC)."]}}